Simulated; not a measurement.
{"formula": "Ag2TeSe3", "space_group": "Immm", "property": "electric field gradients and quadrupole couplings", "method": {"name": "r²SCAN", "program": "dft", "known_error": "In our tests on 74 crystals, 83 quadrupole couplings of various elements lay typically 10% from the measured ones, and within 25% four times in five, though small ones can be far off."}, "notes": ["The gradients are for atoms at rest. Vzz is the tensor's principal value of largest size. A site's number counts its element's sites in the structure's order.", "Spin–orbit coupling is left out, which can move the gradients at and beside Te. In our tests it moved some heavy elements' by next to nothing, and Bi's in Bi₂Se₃ by over half.", "The remaining notes are on the crystal's structure and ground state.", "The crystal lies 14 meV per atom above another structure of this formula, one built by analogy with a form of Ag₂TeS₃, in space group Cc.", "r²SCAN puts Cu's and Ag's filled d levels too high, so such a compound's gap is typically 0.6 to 1.1 eV too narrow, and can close."], "caution": "Some of these results are doubtful; see the notes after them.", "structure": {"cell": {"a": 4.023, "b": 5.676, "c": 11.949}, "sites": [["Ag", "4i", 0, 0, 0.337], ["Te", "2a", 0, 0, 0], ["Se", "2d", 0.5, 0, 0.5], ["Se", "4j", 0.5, 0, 0.1682]], "relaxed_in": "r²SCAN", "starting_structure": "a calculated one from the Alexandria database"}, "values": {"sites": {"Ag": {"Vzz_1e21_V_per_m2": 0.66, "asymmetry": 0.61, "Vzz_axis": "along c"}, "Te": {"Vzz_1e21_V_per_m2": -23.4, "asymmetry": 0.0}, "Se1": {"Vzz_1e21_V_per_m2": 35.6, "asymmetry": 0.05}, "Se2": {"Vzz_1e21_V_per_m2": -16.9, "asymmetry": 0.09}}}, "ground_state": {"method": "r²SCAN", "program": "dft", "energy_above_hull_meV_per_atom": 14, "magnetic_order": "none"}, "notes_on_the_results": {"notes": ["At Ag, a coarser mesh of k-points changes the gradient by 8%.", "By Löwdin's projections, Ag's d orbitals hold 9.85 electrons, and dxy + dx²−y² − (dxz + dyz)/2 − dz² is 0.00, with z along the axis of Vzz. These counts move charge from anions to cations, so they compare only between sites with like neighbours, and to about 0.03 electron. A positive imbalance makes Vzz more positive, but uneven p orbitals, which aren't counted, often outweigh it.", "At Te, Se1 and Se2, a coarser mesh of k-points may change the gradient by up to a quarter, or by 0.04 × 10²¹ V/m² where it is small."]}, "run_times": {"this_property": ["r²SCAN single point with electric field gradients, 2 runs (6 atoms): 6 s (1,536 k-points) and 24 s (3,000 k-points) on 16 vCPUs.", "r²SCAN single point (6 atoms, 576 k-points): 39 s on 4 vCPUs (Intel Xeon).", "Together these used 11 vCPU-minutes."]}}